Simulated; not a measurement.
{"formula": "YTiFe10", "space_group": "Pmmm", "property": "orbital make-up of the electronic states", "method": {"name": "r²SCAN, with Löwdin's projections of the states", "program": "our DFT code", "known_error": "In our tests on 61 crystals, our DFT code and VASP agreed within 0.05 eV on a centre and 1 point on a share nine times in ten, but another choice of orbitals often changes a share by 10 to 60% of itself, and typically moves a centre by 0.1 eV, or by 0.3 for an early metal's d and 0.7 for a metal's p."}, "notes": ["Our DFT code projects the states on free atoms' orbitals, made orthogonal by Löwdin's method, and our own script averages over energy, so counts and shares are approximate.", "A shell's centre is the mean energy of the middle 80% of its filled states, over all its element's atoms, and its marks are the means around their 10% and 90% points. Its count includes its share of the bonds, so a formally empty shell has one too.", "Energies are from the Fermi level, and states are counted down to −12 eV, or −17 for Y 4d and Ti 3d. A shell may have gaps between its marks, so its centre is a mean and needn't be a level. Weight in a distant band can pull a mark far out, and the centre too.", "Densities of states are of both spins, and are converged to about 5%, except beside narrow peaks and in dips. Those at the Fermi level are averaged over about 0.1 eV, so beside a steep edge they take in its tail.", "The rest of the states lies in shells that aren't named, such as most elements' outer s, or in no orbital, as between the atoms. Most metals' empty p shells aren't projected on, so their neighbours' counts and shares take in part of that weight.", "The d shell of Y is wide enough to take in part of the neighbours' states, so its weight in the filled states and at the Fermi level can be too high.", "The remaining notes are on the crystal's structure and ground state.", "r²SCAN puts the magnetic metals Cr, Fe and Co too low in energy beside many of their compounds, so one that has been made can seem unstable, most of all where that element is among its competing phases.", "r²SCAN can give a metal moments that are too large, or that the real one lacks, and can choose the wrong order."], "values": {"filled_shells": {"Y 4d": {"electrons_per_atom": 2.4, "centre_eV": -2.23, "lower_mark_eV": -4.7, "upper_mark_eV": -0.5}, "Ti 3d": {"electrons_per_atom": 2.8, "centre_eV": -1.83, "lower_mark_eV": -3.9, "upper_mark_eV": -0.5}, "Fe 3d": {"electrons_per_atom": 6.8, "centre_eV": -2.44, "lower_mark_eV": -4.3, "upper_mark_eV": -0.7}}, "states_at_the_fermi_level_per_eV_per_atom": 0.55, "mean_states_per_eV_per_atom_in_ranges_from_the_fermi_level": {"−1.5 to 0 eV": 1.27, "−0.3 to 0 eV": 0.67, "0 to 0.3 eV": 0.6, "0 to 1.5 eV": 0.75}, "shares_at_the_fermi_level_percent": {"Fe 3d": 68, "Ti 3d": 6, "Y 4d": 5, "the rest": 21}, "states_at_the_fermi_level_per_eV_per_atom_of_its_element": {"Y 4d": 0.34, "Ti 3d": 0.41, "Fe 3d": 0.45}}, "structure": {"cell": {"a": 3.999, "b": 4.936, "c": 8.597}, "sites": [["Y", "1a", 0, 0, 0], ["Ti", "1g", 0, 0.5, 0.5], ["Fe", "1d", 0.5, 0, 0.5], ["Fe", "1f", 0.5, 0.5, 0], ["Fe", "2q", 0, 0, 0.3417], ["Fe", "2r", 0, 0.5, 0.1826], ["Fe", "4v", 0.5, 0.2519, 0.2571]], "relaxed_in": "r²SCAN", "starting_structure": "a calculated one from the Alexandria database"}, "ground_state": {"method": "r²SCAN", "program": "our DFT code", "energy_above_hull_meV_per_atom": 117, "magnetic_order": "ferrimagnetic"}, "notes_on_the_results": {"notes": ["Within 1.5 eV of the Fermi level the density of states, per eV and atom and averaged over about 0.1 eV, is highest (1.70) at −1.00 eV. Within 1.5 eV of the Fermi level it is lowest (0.55) at the Fermi level."]}, "run_times": {"this_property": ["Our DFT code, r²SCAN single point with density of states (12 atoms, 252 k-points, 1,768-point k-mesh for the density of states, spin-polarised): 2.0 min on 16 vCPUs (Intel Xeon)."]}}